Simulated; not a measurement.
{"formula": "RbCo2RhCl8", "space_group": "R-3", "property": "effective masses", "method": {"name": "r²SCAN+U+rVV10 without spin–orbit coupling or phonons, as the bare bands' conductivity masses, averaged over each edge's carriers at 300 K", "program": "The DFT code and BoltzTraP2 26.3.1"}, "notes": ["A carrier's mass is the harmonic mean over directions.", "The distance to the next band is the least at one k-point, among the states within 0.1 eV of the edge.", "A density-of-states mass is that of one band with both spins which would hold as many carriers.", "The moments are held in their order, which a real crystal may have lost at 300 K. Another order, even of nearly the same energy, can halve or double a heavy mass.", "These masses can depend strongly on the U, and with the same U two codes differed by a quarter in one of our tests. Real carriers in such a crystal may hop as small polarons, which are left out.", "Coordinates of k are in the reciprocal axes of the conventional cell.", "The remaining notes are on the crystal's structure and ground state.", "In our tests on five chlorides and bromides, the gap in r²SCAN with a U was up to 1.5 eV too narrow.", "r²SCAN+U+rVV10 can choose the wrong magnetic order, or give one to a crystal that really has none."], "caution": "Some of these results are doubtful; see the notes after them.", "values": {"electron_mass_mₑ": 16, "electron_masses_by_direction_mₑ": {"in the ab plane": 13, "along c": 38}, "electron_density_of_states_mass_mₑ": 11, "effective_density_of_conduction_states_at_300_K_per_cm3": 8.6e+20, "conduction_bottom_at": "zone-boundary point k = (0, 0.5, 1)", "distance_to_the_next_conduction_band_of_its_spin_eV": 0.0, "distance_to_the_conduction_bottom_of_the_other_spin_eV": 0.12, "hole_mass_mₑ": 5.0, "hole_masses_by_direction_mₑ": {"in the ab plane": 4.8, "along c": 5.6}, "hole_density_of_states_mass_mₑ": 11, "effective_density_of_valence_states_at_300_K_per_cm3": 9e+20, "valence_top_at": "zone-boundary point k = (0, 0.5, 1)", "distance_to_the_next_valence_band_of_its_spin_eV": 0.01, "distance_to_the_valence_top_of_the_other_spin_eV": 0.0}, "structure": {"cell": {"a": 6.092, "c": 26.595}, "sites": [["Rb", "3a", 0, 0, 0], ["Co", "6c", 0, 0, 0.2403], ["Rh", "3b", 0, 0, 0.5], ["Cl", "6c", 0, 0, 0.3233], ["Cl", "18f", 0.0279, 0.3264, 0.5513]], "relaxed_in": "r²SCAN+U+rVV10 (U = 2.3 eV on Co)", "starting_structure": "a calculated one from the Alexandria database"}, "ground_state": {"method": "r²SCAN+U+rVV10", "program": "dft", "energy_above_hull_meV_per_atom": 71, "magnetic_order": "ferromagnetic", "kind_of_order_is_decided_in_this_method": false}, "notes_on_the_results": {"notes": ["The remaining notes are on the crystal's structure and ground state.", "The magnetic order is undecided, since the lowest states are too close to rank with confidence."], "on_the_method": {"known_error": "We have no test on magnets or on bands as narrow as its electrons' and holes', whose masses depend strongly on the functional and the U, and whose real carriers often hop as small polarons."}}, "run_times": {"this_property": ["r²SCAN+U+rVV10 single point with band energies, 6 runs (12 atoms, 200 k-points, spin-polarised): from 10 s (bands at 1 k-point) to 53 s (bands at 320 k-points) on 16 vCPUs (Intel Xeon), summing to 3.5 min.", "BoltzTraP2, band interpolation and Boltzmann transport (12 atoms, 12 bands, 539 irreducible k-points): 10 s on 4 vCPUs (AMD EPYC).", "Together these used 57 vCPU-minutes."]}}